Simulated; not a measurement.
{"formula": "CeY2S3", "space_group": "Immm", "property": "band gap", "method": {"name": "HSE06, without phonons or spin–orbit coupling", "program": "dft", "known_error": "In our tests HSE06 left no gap in two magnets that are measured to have one of about 1 eV or more."}, "notes": ["The calculation keeps the crystal's symmetry, so it could miss a gap that needs orbitals or charges to order, or atoms to pair.", "The remaining notes are on the crystal's structure and ground state.", "r²SCAN leaves the 4f electron of trivalent Ce at the Fermi level, which can make an insulator a metal. A partly filled 4f shell has several states in r²SCAN, and a calculation can end in one that is up to 0.1 eV per atom above the lowest.", "r²SCAN can give a metal moments that are too large, or that the real one lacks, and can choose the wrong order."], "values": {"band_gap_eV": 0.0}, "structure": {"cell": {"a": 3.944, "b": 5.629, "c": 11.962}, "sites": [["Ce", "2a", 0, 0, 0], ["Y", "4i", 0, 0, 0.3362], ["S", "2d", 0.5, 0, 0.5], ["S", "4j", 0.5, 0, 0.1751]], "relaxed_in": "r²SCAN", "starting_structure": "a calculated one from the Alexandria database"}, "ground_state": {"method": "r²SCAN", "program": "dft", "energy_above_hull_meV_per_atom": 14, "band_gap_eV": 0.0, "magnetic_order": "antiferromagnetic"}, "run_times": {"this_property": ["HSE06 single point with band energies (12 atoms, 4×4×4 k-mesh, bands at 8 k-points, spin-polarised): 67 min on 16 vCPUs (Intel Xeon).", "HSE06 single point with band energies (12 atoms, 4×4×4 k-mesh, bands at 8 k-points, spin-polarised): 23 min on 32 vCPUs (Intel Xeon).", "PBEsol+U single point, 2 runs (12 atoms, 12 k-points, spin-polarised): 16 s to 2.2 min each on 4 vCPUs (Intel Xeon).", "PBEsol+U search for the lowest filling of the orbitals (12 atoms, 12 k-points, spin-polarised, light settings): 43 s on 4 vCPUs (Intel Xeon).", "Together these used 30 vCPU-hours."]}}